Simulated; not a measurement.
{"formula": "C28H28N2O8", "space_group": "P-1", "property": "Bader charges", "method": {"name": "r²SCAN+rVV10, with Bader's analysis of the density", "program": "our DFT code", "known_error": "In our tests on over 100 crystals, our DFT code's and VASP's mean charges of an element differed by 0.01 e in the median, and by about 0.3 e at most, in perchlorates, where our DFT code's match a calculation with all the electrons."}, "notes": ["Sites are numbered by element in the order of the structure's list, and are given only where an element's atoms differ by 0.05 e or more.", "A Bader charge is not an oxidation state: in a salt it's usually smaller, and in an alloy it also counts how the atoms share the space.", "Our own script averages the atoms' charges, and gives any maximum of the density on a bond between two like atoms of a non-metal or metalloid to those atoms.", "The remaining notes are on the crystal's structure and ground state.", "In a crystal of molecules, the gap in r²SCAN+rVV10 was typically 35 to 45% narrower than by G₀W₀ in our tests."], "values": {"mean_charges_e": {"C": 0.33, "H": 0.12, "O": -1.23, "N": -1.31}, "charges_of_unlike_sites_e": {"C1": -0.05, "C2": -0.04, "C3": 0.32, "C4": 1.03, "C5": -0.05, "C6": -0.03, "C7": 1.5, "C8": -0.02, "C9": 0.31, "C10": -0.05, "C11": -0.04, "C12": -0.02, "C13": 1.73, "C14": -0.01, "H1": 0.09, "H2": 0.06, "H3": 0.1, "H4": 0.04, "H5": 0.08, "H6": 0.06, "H7": 0.1, "H8": 0.1, "H9": 0.08, "H10": 0.06, "H11": 0.06, "H12": 0.09, "H13": 0.06, "H14": 0.67, "O1": -1.18, "O2": -1.25, "O3": -1.24, "O4": -1.25}, "mean_basin_volumes_Å3": {"C": 9.8, "H": 5.8, "O": 16.9, "N": 12.0}}, "structure": {"cell": {"a": 5.784, "b": 8.511, "c": 12.641, "alpha": 91.36, "beta": 101.54, "gamma": 95.32}, "sites": [["C", "2i", -0.0186, 0.0901, 0.3363], ["C", "2i", 0.0578, 0.7724, 0.3518], ["C", "2i", 0.1324, 0.3109, 0.9595], ["C", "2i", 0.1002, 0.6042, 0.3517], ["C", "2i", 0.1678, 0.1847, 0.6936], ["C", "2i", 0.2054, 0.0265, 0.7002], ["C", "2i", 0.1716, 0.7337, 0.934], ["C", "2i", 0.2052, 0.0479, 0.3818], ["C", "2i", 0.22, 0.8818, 0.1036], ["C", "2i", 0.2433, 0.8899, 0.3904], ["C", "2i", 0.3159, 0.5566, 0.4259], ["C", "2i", 0.3502, 0.597, 0.5357], ["C", "2i", 0.4522, 0.4235, 0.2716], ["C", "2i", 0.4684, 0.4592, 0.3896], ["H", "2i", 0.0467, 0.7862, 0.6729], ["H", "2i", 0.094, 0.3746, 0.8849], ["H", "2i", 0.0572, 0.647, 0.8763], ["H", "2i", 0.0984, 0.9556, 0.1322], ["H", "2i", 0.2129, 0.3931, 0.0271], ["H", "2i", 0.2575, 0.2255, 0.9506], ["H", "2i", 0.2304, 0.6701, 0.5646], ["H", "2i", 0.3098, 0.2765, 0.7245], ["H", "2i", 0.379, -0.0078, 0.735], ["H", "2i", 0.3077, 0.8171, 0.1714], ["H", "2i", 0.3512, 0.1383, 0.4079], ["H", "2i", 0.3518, 0.9548, 0.0713], ["H", "2i", 0.4195, 0.8576, 0.4231], ["H", "2i", 0.4469, 0.7359, 0.8221], ["O", "2i", 0.0385, 0.4976, 0.7033], ["O", "2i", 0.3666, 0.7929, 0.918], ["O", "2i", 0.3922, 0.5184, 0.203], ["O", "2i", 0.4853, 0.7174, 0.7463], ["N", "2i", 0.0857, 0.7702, 0.02]], "relaxed_in": "r²SCAN+rVV10", "starting_structure": "a measured one from the Crystallography Open Database"}, "ground_state": {"method": "r²SCAN+rVV10", "program": "our DFT code", "energy_above_hull_meV_per_atom": 187, "magnetic_order": "none"}, "notes_on_the_results": {"notes": ["The remaining notes are on the crystal's structure and ground state.", "Its volume ends 9% smaller than in the measured structure from which it began. The calculation leaves out thermal and zero-point expansion."]}, "run_times": {"this_property": ["Our DFT code, r²SCAN+rVV10 single point with Bader charges (66 atoms, 80 k-points): 53 s on 16 vCPUs (Intel Xeon)."]}}